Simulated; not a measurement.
{"series": "Capture at the (+3/+2) level of v_Ga in β-Ga₂O₃, alone and with a neighbouring defect", "what_changes": "the neighbour", "about": "These values are gathered from the members' own records, and the series may have further members that aren't given here. A pair of members is compared in the methods that have both. The methods disagree on it if two put it in opposite orders, each by more than any stated margin, and it's otherwise too close to tell if one is within that margin. Signs are counted likewise. A percentage is null where the mean size is within the margin. Agreement between methods doesn't show that they're right.", "quantities": [{"quantity": "the level above the valence band, in eV", "methods_and_checks": ["DFT, in supercells of 120 to 224 sites, with the screened hybrid HSE06, r²SCAN with 1/ε∞ of exact exchange (DD-r²SCAN), the middle-range hybrid HISS and plain r²SCAN. Each has its own band edges and its own curves, along the line between the two charges' minima. A small v is a vacancy. HSE06's levels passed their lab check, missing 55 measured ones, mostly in Si, Ge and GaN, by 0.13 eV on average (10% of the gap), while HISS's and r²SCAN's failed it. HSE06's differences within a host missed by 0.14 eV, nearly their own mean size, its only three in oxides were about 0.4 eV too shallow, and no gate oxide or silicon nitride was checked."], "members": [{"member": "S_O–v_Ga", "note": "It lies on site 1 of Ga's 2 kinds (4 O at a mean 1.84 Å in the crystal) and site 3 of O's 3 kinds (3 Ga at a mean 1.87 Å in the crystal). +2 is never the stable charge. Its own record has further notes. In S_O–v_Ga(+3), S has left its site. In S_O–v_Ga(+2), S has left its site. The search for starts, in HSE06 or r²SCAN, met a state well under its own lowest S_O–v_Ga(+3), at this charge or another, in which the host had rearranged further or another defect had formed. That state wasn't taken as a start. The search for starts, in HSE06 or r²SCAN, met a state well under its own lowest S_O–v_Ga(+2), at this charge or another, in which the host had rearranged further or another defect had formed. That state wasn't taken as a start.", "HSE06": 3.37, "DD-r²SCAN": 4.11, "HISS": 4.15, "r²SCAN": 2.39}, {"member": "Ca_Ga–v_Ga", "note": "It lies on site 1 of Ga's 2 kinds (4 O at a mean 1.84 Å in the crystal) and site 1 of Ga's 2 kinds (4 O at a mean 1.84 Å in the crystal). +2 is never the stable charge. Its own record has further notes. In Ca_Ga–v_Ga(+3), Ca has left its site. In Ca_Ga–v_Ga(+2), Ca has left its site. It's outside the gap in r²SCAN. The search for starts, in HSE06 or r²SCAN, met a state well under its own lowest Ca_Ga–v_Ga(+3), at this charge or another, in which the host had rearranged further or another defect had formed. That state wasn't taken as a start. The search for starts, in HSE06 or r²SCAN, met a state well under its own lowest Ca_Ga–v_Ga(+2), at this charge or another, in which the host had rearranged further or another defect had formed. That state wasn't taken as a start.", "HSE06": 0.54, "DD-r²SCAN": 0.93, "HISS": 1.05, "r²SCAN": -0.55}], "agreement": {"margin": 0.03, "all methods": {"on_each_member's_sign": {"agree": 1, "disagree": 1}, "on_each_pair's_order": {"agree": 1, "disagree": 0}}, "DD-r²SCAN against HSE06": {"on_each_member's_sign": {"agree": 2, "disagree": 0}, "on_each_pair's_order": {"agree": 1, "disagree": 0}, "mean_difference": 0.565, "mean_absolute_difference_as_percent_of_the_mean_size": 28.9, "mean_absolute_difference_in_changes_between_members_as_percent_of_their_mean_size": 12.4}, "HISS against HSE06": {"on_each_member's_sign": {"agree": 2, "disagree": 0}, "on_each_pair's_order": {"agree": 1, "disagree": 0}, "mean_difference": 0.645, "mean_absolute_difference_as_percent_of_the_mean_size": 33.0, "mean_absolute_difference_in_changes_between_members_as_percent_of_their_mean_size": 9.5}, "r²SCAN against HSE06": {"on_each_member's_sign": {"agree": 1, "disagree": 1}, "on_each_pair's_order": {"agree": 1, "disagree": 0}, "mean_difference": -1.04, "mean_absolute_difference_as_percent_of_the_mean_size": 52.9, "mean_absolute_difference_in_changes_between_members_as_percent_of_their_mean_size": 3.9}}}, {"quantity": "the mean of the two charges' relaxation energies, in eV", "methods_and_checks": ["DFT, in supercells of 120 to 224 sites, with the screened hybrid HSE06, r²SCAN with 1/ε∞ of exact exchange (DD-r²SCAN), the middle-range hybrid HISS and plain r²SCAN. Each has its own band edges and its own curves, along the line between the two charges' minima. A small v is a vacancy. These missed their lab check: 20 in HSE06, mostly in GaN, were too large by 0.17 eV on average (53% of their mean), as an offset and not a factor, though changes within a host were good to 28%."], "members": [{"member": "S_O–v_Ga", "note": "It lies on site 1 of Ga's 2 kinds (4 O at a mean 1.84 Å in the crystal) and site 3 of O's 3 kinds (3 Ga at a mean 1.87 Å in the crystal). +2 is never the stable charge. Its own record has further notes. In S_O–v_Ga(+3), S has left its site. In S_O–v_Ga(+2), S has left its site. HSE06's, DD-r²SCAN's, HISS's and r²SCAN's rest on an extended curve.", "HISS": 1.81}, {"member": "Ca_Ga–v_Ga", "note": "It lies on site 1 of Ga's 2 kinds (4 O at a mean 1.84 Å in the crystal) and site 1 of Ga's 2 kinds (4 O at a mean 1.84 Å in the crystal). +2 is never the stable charge. Its own record has further notes. In Ca_Ga–v_Ga(+3), Ca has left its site. In Ca_Ga–v_Ga(+2), Ca has left its site. HSE06's, DD-r²SCAN's and r²SCAN's rest on an extended curve.", "DD-r²SCAN": 3.43}]}, {"quantity": "the classical barrier to capturing an electron, in eV, where the level is in the gap and the curves give one under 2.5", "methods_and_checks": ["DFT, in supercells of 120 to 224 sites, with the screened hybrid HSE06, r²SCAN with 1/ε∞ of exact exchange (DD-r²SCAN), the middle-range hybrid HISS and plain r²SCAN. Each has its own band edges and its own curves, along the line between the two charges' minima. A small v is a vacancy. These missed their lab check: half of 16 in HSE06 were 0.12 to 2.3 eV where the measured activation energy is under 0.09, so a high one doesn't show that the real capture is slow."], "members": [{"member": "S_O–v_Ga", "note": "It lies on site 1 of Ga's 2 kinds (4 O at a mean 1.84 Å in the crystal) and site 3 of O's 3 kinds (3 Ga at a mean 1.87 Å in the crystal). +2 is never the stable charge. Its own record has further notes. In S_O–v_Ga(+3), S has left its site. In S_O–v_Ga(+2), S has left its site. HSE06's, DD-r²SCAN's, HISS's and r²SCAN's rest on an extended curve.", "DD-r²SCAN": 0.01, "HISS": 0.05}, {"member": "Ca_Ga–v_Ga", "note": "It lies on site 1 of Ga's 2 kinds (4 O at a mean 1.84 Å in the crystal) and site 1 of Ga's 2 kinds (4 O at a mean 1.84 Å in the crystal). +2 is never the stable charge. Its own record has further notes. In Ca_Ga–v_Ga(+3), Ca has left its site. In Ca_Ga–v_Ga(+2), Ca has left its site. HSE06's rests on an extended curve.", "HSE06": 0.03}]}, {"quantity": "the classical barrier to capturing a hole, in eV, where the level is in the gap and the curves give one under 2.5", "methods_and_checks": ["DFT, in supercells of 120 to 224 sites, with the screened hybrid HSE06, r²SCAN with 1/ε∞ of exact exchange (DD-r²SCAN), the middle-range hybrid HISS and plain r²SCAN. Each has its own band edges and its own curves, along the line between the two charges' minima. A small v is a vacancy. These missed their lab check: half of 16 in HSE06 were 0.12 to 2.3 eV where the measured activation energy is under 0.09, so a high one doesn't show that the real capture is slow."], "members": [{"member": "S_O–v_Ga", "note": "It lies on site 1 of Ga's 2 kinds (4 O at a mean 1.84 Å in the crystal) and site 3 of O's 3 kinds (3 Ga at a mean 1.87 Å in the crystal). +2 is never the stable charge. Its own record has further notes. In S_O–v_Ga(+3), S has left its site. In S_O–v_Ga(+2), S has left its site."}, {"member": "Ca_Ga–v_Ga", "note": "It lies on site 1 of Ga's 2 kinds (4 O at a mean 1.84 Å in the crystal) and site 1 of Ga's 2 kinds (4 O at a mean 1.84 Å in the crystal). +2 is never the stable charge. Its own record has further notes. In Ca_Ga–v_Ga(+3), Ca has left its site. In Ca_Ga–v_Ga(+2), Ca has left its site."}]}]}